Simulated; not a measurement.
{"formula": "Co2NbIn", "space_group": "P4/mmm", "property": "electric field gradients and quadrupole couplings", "method": {"name": "r²SCAN", "program": "dft", "known_error": "In our tests on 74 crystals, none a known magnet or with a U, 83 quadrupole couplings lay typically 10% from the measured ones, but small ones can be far off, and in four salts with nearly degenerate d orbitals Fe's Mössbauer splittings were mostly 1.6 to 3 times too large."}, "notes": ["The gradients are for atoms at rest. Vzz is the tensor's principal value of largest size. A coupling is the size of eQVzz/h, for the isotope's tabulated quadrupole moment Q (Stone, IAEA, INDC(NDS)-0833, 2021).", "Spin–orbit coupling is left out, which can move the gradients at and beside In. In our tests it moved some heavy elements' by next to nothing, and Bi's in Bi₂Se₃ by over half.", "The gradients are those of the magnetic state, whose order, uneven filling of the orbitals or slight distortion can give a site a gradient or an asymmetry that the structure's symmetry forbids. Where it makes a site's atoms differ, the largest is given. An NQR line leaves out the hyperfine field of that order, which would split it.", "The remaining notes are on the crystal's structure and ground state.", "r²SCAN puts the magnetic metals Cr, Fe and Co too low in energy beside many of their compounds, so one that has been made can seem unstable, most of all where that element is among its competing phases.", "r²SCAN can give a metal moments that are too large, or that the real one lacks, and can choose the wrong order."], "caution": "Some of these results are doubtful; see the notes after them.", "values": {"sites": {"Co": {"Vzz_1e21_V_per_m2": -3.65, "asymmetry": 0.0, "isotope": "59Co", "quadrupole_coupling_size_MHz": 37.1, "highest_NQR_line_MHz": 7.95}, "Nb": {"Vzz_1e21_V_per_m2": 5.38, "asymmetry": 0.0, "isotope": "93Nb", "quadrupole_coupling_size_MHz": 41.6, "highest_NQR_line_MHz": 6.93}, "In": {"Vzz_1e21_V_per_m2": -11.5, "asymmetry": 0.0, "Vzz_axis": "along c (towards a neighbouring Nb)", "isotope": "115In", "quadrupole_coupling_size_MHz": 214, "highest_NQR_line_MHz": 35.7}}}, "structure": {"cell": {"a": 3.131, "c": 6.132}, "sites": [["Co", "2g", 0, 0, 0.2266], ["Nb", "1c", 0.5, 0.5, 0], ["In", "1d", 0.5, 0.5, 0.5]], "relaxed_in": "r²SCAN", "starting_structure": "a calculated one from the Alexandria database"}, "ground_state": {"method": "r²SCAN", "program": "dft", "energy_above_hull_meV_per_atom": 59, "magnetic_order": "antiferromagnetic"}, "notes_on_the_results": {"notes": ["By Löwdin's projections, In's p orbital along the axis of Vzz holds 1.00 electrons, and the two across it 0.79 each on average. These counts move charge from anions to cations, so they compare only between sites with like neighbours, and to about 0.03 electron. In our tests such counts followed large changes of a gradient, but not always those of about 10%.", "At Co and Nb, a coarser mesh of k-points may change the gradient by up to a quarter, or by 0.04 × 10²¹ V/m² where it is small.", "The remaining notes are on the crystal's structure and ground state.", "The crystal lies 59 meV per atom above another structure of this formula, one built by analogy with a form of Co₂NbAl, in space group Fm-3m."]}, "run_times": {"this_property": ["r²SCAN single point with electric field gradients, 2 runs (8 atoms, spin-polarised): 21 s (1,536 k-points) and 37 s (3,380 k-points) on 16 vCPUs.", "r²SCAN single point (8 atoms, 1,944 k-points, spin-polarised): 21 s on 16 vCPUs (Intel Xeon).", "Together these used 21 vCPU-minutes."]}}